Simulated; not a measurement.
{"material": "amorphous Sb₃₅Te₆₅", "nominal_atomic_percent": {"Sb": 35.0, "Te": 65.0}, "how_its_cells_were_made": "A learned potential (a NEP) cooled 6 melts of about 99 atoms (starting temperature 1200 K) at 2.1 to 6.3 K/ps, under 0.3 GPa, and another, PET-MAD, annealed them. VASP, in r²SCAN+rVV10 without spin, then relaxed each glass's atoms and volume at 0 K. The melts were cooled under a load, which was chosen to bring six trial glasses near their measured densities. So fast a quench leaves more disorder than a real glass has, and the composition may really crystallise or unmix.", "cell": "Number 6 of 6. One cell's values scatter about the glass's.", "atoms_in_the_cell": {"Sb": 34, "Te": 64}, "structure": {"method": "A learned potential's quench, last relaxed in r²SCAN+rVV10 by our DFT code.", "cubic_cell_side_angstrom": 15.178, "positions_angstrom": {"Sb": [[2.09, 11.84, 5.28], [13.92, 9.66, 3.94], [3.08, 6.09, 1.16], [8.1, 2.96, 6.79], [12.26, 1.51, 9.61], [12.11, 1.26, 0.93], [14.16, 4.06, 3.06], [0.79, 14.47, 9.9], [2.98, 3.65, 4.89], [7.6, 9.81, 12.76], [13.4, 10.43, 7.89], [5.44, 5.57, 9.08], [6.67, 5.24, 3.78], [13.81, 5.53, 9.01], [10.18, 5.09, 10.98], [6.52, 14.32, 6.46], [4.25, 12.63, 10.31], [14.76, 2.52, 6.76], [9.38, 14.14, 7.19], [13.31, 11.79, 0.46], [2.32, 7.98, 12.49], [10.19, 6.65, 2.05], [11.4, 8.67, 10.57], [9.93, 9.77, 4.73], [8.55, 0.27, 3.11], [4.11, 2.29, 11.82], [2.1, 10.18, 1.4], [14.81, 1.34, 12.96], [9.17, 13.17, 14.99], [5.53, 12.37, 2.36], [14.24, 7.57, 0.11], [6.92, 1.52, 9.06], [7.36, 1.8, 13.71], [5.27, 9.18, 8.81]], "Te": [[9.99, 0.7, 13.22], [13.28, 14.61, 11.48], [12.03, 9.6, 1.68], [9.72, 6.12, 13.8], [11.55, 2.96, 12.33], [13.2, 4.12, 0.46], [1.6, 3.09, 2.45], [9.52, 0.08, 9.77], [0.99, 5.03, 6.27], [10.77, 9.1, 13.45], [10.92, 13.76, 2.03], [6.97, 6.45, 12.89], [3.23, 12.56, 0.06], [2.22, 0.21, 12.55], [0.91, 7.89, 9.86], [14.61, 14.9, 0.04], [7.49, 6.04, 6.45], [12.89, 5.91, 11.69], [6.63, 8.78, 6.25], [11.33, 4.24, 8.23], [0.16, 10.06, 14.24], [7.9, 10.81, 0.62], [11.59, 11.88, 13.36], [11.08, 11.34, 9.42], [5.89, 0.01, 12.04], [13.14, 1.42, 3.54], [3.43, 7.19, 7.82], [7.48, 7.54, 2.41], [10.22, 1.33, 5.84], [7.3, 3.52, 11.07], [9.34, 2.63, 1.5], [8.6, 12.27, 11.59], [1.48, 11.89, 10.88], [4.27, 11.58, 7.6], [1.62, 0.75, 5.84], [4.18, 2.6, 14.68], [4.43, 3.12, 8.26], [7.67, 12.67, 4.4], [7.9, 7.85, 10.5], [0.09, 12.07, 3.11], [4.14, 8.52, 0.06], [3.99, 10.23, 3.81], [0.52, 7.42, 2.52], [12.87, 14.94, 7.13], [15.18, 2.62, 9.52], [14.84, 13.06, 7.59], [12.4, 7.71, 7.68], [5.65, 4.82, 0.32], [11.35, 7.32, 4.61], [7.04, 12.14, 9.29], [2.22, 14.65, 1.59], [9.01, 9.85, 7.42], [0.95, 5.89, 13.82], [4.02, 6.35, 4.01], [4.09, 14.43, 3.77], [4.09, 5.86, 11.71], [0.79, 9.54, 6.42], [6.83, 14.92, 0.83], [4.77, 10.52, 12.16], [3.09, 15.12, 8.04], [12.07, 11.5, 5.36], [10.0, 4.3, 3.59], [6.34, 1.64, 4.96], [14.14, 9.72, 10.74]]}}, "density": {"method": "The volume that VASP's r²SCAN+rVV10 gave after the learned potential's quench.", "known_error": "It was about 4% under the measured density in 32 chalcogenide glasses and films.", "g_per_cm3": 5.84}, "thermal_conductivity": {"method": "Calculated by the harmonic theory of Allen and Feldman, in r²SCAN+rVV10 without spin, by our plane-wave PAW DFT code. That relaxed the cell's atoms again at its volume, to 0.003 eV/Å, and found its force constants by perturbation theory, at 300 eV and Γ. They were interpolated to 4×4×4 wavevectors. The long-ranged forces of the Born charges are left out in this cell, where the filled and empty levels at that k-point, which may be a defect's, lie within 0.5 eV, and the levels there are smeared by 0.05 eV. A mode's diffusivity sums its couplings to the others by the heat flux, and we gave that sum's delta function a Gaussian's standard deviation of 0.27 meV, which is four spacings of the lower half of the modes. The modes have Bose–Einstein statistics, and the structure is frozen at every temperature. Anharmonicity, the long free paths of sound waves, any electrons' heat and a film's interfaces are left out.", "known_error": "It usually reads low, and it failed its check on changes. For about 35 chalcogenide glasses and films at room temperature, it gave a median of about 0.75 of the measured value, and 0.6 to 1.15 for eight in ten. Most bulk selenides read about 0.7, as did Ge₂Sb₂Te₅, the best-measured film, while one laboratory's films and two Te-rich glasses mostly read high. It followed the changes among bulk Ge–Ga–Se glasses, but among like tellurides it did worse than assuming none. Other temperatures are unchecked, and many such glasses soften or crystallise below 600 K.", "at_300_k_w_per_m_k": 0.168, "along_x_y_and_z_at_300_k_w_per_m_k": [0.19, 0.155, 0.159], "by_temperature_w_per_m_k": {"100 K": 0.156, "150 K": 0.163, "200 K": 0.166, "250 K": 0.167, "300 K": 0.168, "400 K": 0.168, "500 K": 0.169, "600 K": 0.169}}, "notes_on_the_results": {"remarks": ["6 of the 6 melts showed Bragg peaks at first, and ended amorphous only when cooled again, faster."]}, "run_times": ["r²SCAN+rVV10 relaxation, perturbation theory and Allen–Feldman sums in our DFT code (98 atoms): 2,900 s on 16 vCPUs (AMD EPYC)."]}